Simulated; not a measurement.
{"material": "R3m NiS(02-21) on P6₃/m Nb₃S₄(10-10)", "family": "joints between two conductors", "design": {"substrate": "Nb3S4", "film": "NiS", "fit": 1}, "method": "One abrupt interface between two stoichiometric slabs in vacuum, at 0 K, with the film strained to the substrate. Indices are on the axes of each space group's standard setting. Each crystal was relaxed beforehand in r²SCAN+rVV10 in VASP. The learned potential PET-MAD ranked its faces and endings, and with D3 chose the arrangement, and but for magnetic metals and some other magnets set the film's thinning and inner displacements and each slab's far face, which DFT holds as they are. r²SCAN+rVV10 in our DFT code (PAW, 480 eV, dipole correction) relaxed up to 6 Å on each side of the interface, and the same atoms of each slab alone, for up to three pairs of endings. The values are those of the pair with the highest work of separation less the cost of its two cuts, which is the potential's less what the bare slabs gain in DFT.", "check_against_measurements": {"summary": "The works were compared with published values for 30 pairs. The 6 pairs of solid elements, whose values rest on estimated surface energies, were 0.27 J/m² off (root mean square), but the 24 of a metal on a carbide, nitride or boride, mostly measured as liquid drops and then raised by 28% (the median by which the solid metals' calculated surface energies exceed their liquids' measured surface tensions), were 1.3 J/m² too high on average, and their differences hardly beat predicting none (1.15 against 1.26 J/m²). The work functions of 41 faces, nearly all of elements, were 0.31 eV off, and 0.11 eV too low on average. Works between other compounds, and the distance, are unchecked. About a fifth of the library was added after this comparison: most of its magnets, ordered alloys and semimetals, every crystal of over 24 atoms, and those with Pr, Nd or a noble gas.", "properties": {"work of separation": {"bar": "missed, with an error in a change of 1.18 J/m², against a bar of 0.45 and 1.44 for predicting no change", "least_change_taken_as_resolved": "1.45 J/m²"}, "contact potential": {"bar": "missed, with an error in a change of 0.41 eV, against a bar of 0.30 and 0.82 for predicting no change", "least_change_taken_as_resolved": "0.45 eV"}}}, "warnings": ["Nothing tests how far the two crystals would react in time, or whether this interface could be grown. Other faces, endings or oxygen contents can give very different values."], "caution": "Some of these results are doubtful; see the notes after them.", "substrate": {"formula": "Nb3S4", "space_group": "P6_3/m", "lattice_lengths_A": [9.586, 9.586, 3.385], "face": "(10-10)", "cells_in_the_ending": 1, "outer_planes_before_relaxing": "Nb, S at 0.5 Å, S at 1.4 Å, Nb at 1.9 Å", "on_the_relaxed_bare_face": "each element's outermost atom lies at a depth of 0.0 Å for Nb and 0.2 Å for S", "bare_work_function_eV": 3.63}, "film": {"formula": "NiS", "space_group": "R3m", "lattice_lengths_A": [9.471, 9.471, 3.118], "face": "(02-21)", "cells_in_the_ending": 1, "outer_planes_before_relaxing": "Ni, S₂ at 0.9 Å, Ni₂ at 1.2 Å, S at 1.7 Å", "on_the_relaxed_bare_face": "each element's outermost atom lies at a depth of 0.0 Å for S and 0.7 Å for Ni", "note": "The lattice lengths are the unstrained crystal's, and the bare levels the strained film's.", "bare_work_function_eV": 5.39}, "fit": "2 cells of NiS(02-21) on 2 of Nb₃S₄(10-10), with [01-1-4] along [0001], in 64.9 Å² and 116 atoms; the film is strained by +1.2% and −1.5% in the plane and +0.4% along its normal", "values": {"work_of_separation_J_per_m2": 1.77, "shortest_distance_across_A": 2.19, "contact_potential_eV": 1.77}, "standard_errors": {}, "definitions": {"work_of_separation_J_per_m2": "The energy to part the interface into two relaxed slabs, with the film still strained.", "shortest_distance_across_A": "The shortest distance between an atom of the substrate and one of the film.", "contact_potential_eV": "The film's work function less the substrate's, on the bare faces that join."}, "search": ["the learned potential PET-MAD, with D3's dispersion, relaxed 32 placings of 2 pairs of endings, and has a work of separation of 1.97 J/m² for this one", "Nb₃S₄ ends, before relaxing and in one cell of its face, in Nb, S at 0.5 Å, S at 1.4 Å, Nb at 1.9 Å", "NiS ends, before relaxing and in one cell of its face, in Ni, S₂ at 0.9 Å, Ni₂ at 1.2 Å, S at 1.7 Å"], "other_endings": ["in the same DFT with Nb₃S₄ ending in S, S₂ at 0.4 Å, Nb at 0.7 Å, Nb₂ at 1.8 Å, which ranks 0.93 J/m² behind: contact potential +0.34 eV and work of separation 0.82 J/m², with a bare work function of 5.05 eV for Nb₃S₄ and Ni–S nearest across (its joined cell's furthest atom, of S, moved 0.96 Å; less sure, for a rearranged bare slab)"], "bonding": "shortest distance across 2.19 Å (Ni–S, the film's atom first); contacts within 1.17 times their covalent radii and 0.7 Å of both atoms' shortest: Ni–S 1.5 per nm² at 2.19 Å, S–Nb 7.7 per nm² at 2.44–3.13 Å, Ni–Nb 4.6 per nm² at 2.82–3.06 Å", "structure": {"cell_A": [[6.77, 0.0, 0.0], [0.0, 9.586, 0.0], [0.0, 0.0, 40.96]], "symbols": "S S S Nb Nb Nb Nb S S S Nb S S Nb S S S Nb Nb Nb Nb S S S Nb S S Nb S S S Nb Nb Nb Nb S S S Nb S S Nb S S S Nb Nb Nb Nb S S S Nb S S Nb S Ni Ni S S Ni S Ni Ni S S Ni S Ni Ni S S Ni S Ni Ni S S Ni S Ni Ni S S Ni S Ni Ni S S Ni S Ni Ni S S Ni S Ni Ni S S Ni S Ni Ni S S Ni S Ni Ni S S Ni", "substrate_atoms": 56, "positions_from_the_learned_potential_A": [[2.54, 1.79, 6.52], [0.85, 4.77, 6.8], [0.85, 8.28, 7.01], [2.54, 6.55, 7.44], [0.85, 1.14, 8.14], [2.54, 3.45, 8.31], [0.85, 7.57, 9.44], [2.54, 5.77, 9.7], [2.54, 9.51, 9.69], [0.84, 2.8, 9.97], [0.85, 0.68, 11.52], [0.85, 7.82, 11.98], [2.54, 1.76, 12.93], [2.54, 8.91, 13.39], [2.54, 6.72, 14.84], [0.85, 0.0, 15.22], [0.85, 3.69, 15.32], [2.54, 1.93, 15.55], [0.85, 6.04, 16.49], [2.52, 8.31, 16.75], [0.85, 2.84, 17.67], [2.54, 1.07, 17.88], [2.53, 4.78, 17.99], [0.84, 7.62, 18.41], [0.8, 5.37, 19.85], [0.87, 2.94, 20.31], [2.53, 6.32, 21.28], [2.66, 3.89, 21.8], [5.92, 1.79, 6.52], [4.23, 4.77, 6.8], [4.23, 8.28, 7.01], [5.93, 6.55, 7.44], [4.23, 1.14, 8.14], [5.92, 3.45, 8.31], [4.23, 7.57, 9.44], [5.92, 5.77, 9.7], [5.92, 9.51, 9.69], [4.23, 2.8, 9.97], [4.23, 0.68, 11.52], [4.23, 7.82, 11.98], [5.92, 1.76, 12.93], [5.92, 8.91, 13.39], [5.92, 6.72, 14.84], [4.23, 0.0, 15.22], [4.23, 3.69, 15.32], [5.92, 1.93, 15.55], [4.23, 6.05, 16.49], [5.94, 8.32, 16.74], [4.23, 2.84, 17.63], [5.93, 1.07, 17.88], [5.93, 4.78, 17.97], [4.23, 7.65, 18.39], [4.27, 5.46, 19.8], [4.25, 3.05, 20.16], [5.94, 6.42, 21.33], [5.88, 4.03, 21.69], [1.52, 6.56, 34.44], [6.7, 5.29, 33.79], [6.7, 7.81, 33.79], [1.04, 3.41, 33.86], [1.04, 0.11, 33.86], [3.14, 6.55, 32.97], [6.55, 6.56, 31.99], [1.43, 0.47, 31.65], [1.43, 3.05, 31.65], [2.57, 8.14, 31.3], [2.57, 4.96, 31.3], [1.29, 6.56, 30.38], [4.77, 6.56, 29.64], [3.01, 5.3, 29.12], [3.02, 7.82, 29.12], [0.76, 8.16, 28.82], [0.75, 4.95, 28.81], [6.24, 6.56, 27.96], [2.96, 6.54, 27.12], [1.18, 5.29, 26.61], [1.18, 7.8, 26.64], [2.34, 3.33, 26.28], [2.37, 0.11, 26.3], [4.5, 6.66, 25.46], [1.15, 6.58, 24.64], [2.95, 0.33, 24.27], [3.33, 2.85, 24.43], [4.08, 8.12, 23.85], [4.2, 4.66, 23.64], [2.91, 6.38, 23.41], [4.9, 1.76, 34.44], [3.32, 0.5, 33.79], [3.31, 3.02, 33.79], [4.42, 8.2, 33.86], [4.42, 4.9, 33.86], [6.52, 1.76, 32.97], [3.16, 1.76, 31.99], [4.81, 5.26, 31.65], [4.81, 7.85, 31.65], [5.96, 3.35, 31.3], [5.96, 0.17, 31.3], [4.67, 1.76, 30.38], [1.38, 1.76, 29.64], [6.39, 0.51, 29.12], [6.4, 3.02, 29.12], [4.14, 3.37, 28.82], [4.13, 0.15, 28.81], [2.86, 1.77, 27.94], [6.28, 1.77, 26.97], [4.55, 0.46, 26.67], [4.56, 3.11, 26.71], [5.73, 8.19, 26.39], [5.68, 4.99, 26.37], [1.11, 1.67, 25.36], [3.93, 1.61, 22.79], [6.27, 5.22, 24.24], [6.27, 8.0, 24.29], [0.67, 3.49, 23.51], [0.59, 0.23, 23.71], [6.0, 1.86, 23.46]], "relaxed_positions_A": [[2.54, 1.79, 6.52], [0.85, 4.77, 6.8], [0.85, 8.28, 7.01], [2.54, 6.55, 7.44], [0.85, 1.14, 8.14], [2.54, 3.45, 8.31], [0.85, 7.57, 9.44], [2.54, 5.77, 9.7], [2.54, 9.51, 9.69], [0.84, 2.8, 9.97], [0.85, 0.68, 11.52], [0.85, 7.82, 11.98], [2.54, 1.76, 12.93], [2.54, 8.91, 13.39], [2.54, 6.72, 14.84], [0.85, 0.0, 15.22], [0.85, 3.69, 15.32], [2.54, 1.93, 15.55], [0.85, 6.04, 16.47], [2.52, 8.34, 16.73], [0.85, 2.86, 17.67], [2.54, 1.09, 17.9], [2.53, 4.79, 17.98], [0.84, 7.63, 18.38], [0.83, 5.41, 19.83], [0.87, 2.94, 20.32], [2.53, 6.42, 21.26], [2.57, 4.01, 21.77], [5.92, 1.79, 6.52], [4.23, 4.77, 6.8], [4.23, 8.28, 7.01], [5.93, 6.55, 7.44], [4.23, 1.14, 8.14], [5.92, 3.45, 8.31], [4.23, 7.57, 9.44], [5.92, 5.77, 9.7], [5.92, 9.51, 9.69], [4.23, 2.8, 9.97], [4.23, 0.68, 11.52], [4.23, 7.82, 11.98], [5.92, 1.76, 12.93], [5.92, 8.91, 13.39], [5.92, 6.72, 14.84], [4.23, 0.0, 15.22], [4.23, 3.69, 15.32], [5.92, 1.93, 15.55], [4.23, 6.04, 16.49], [5.93, 8.34, 16.73], [4.22, 2.86, 17.66], [5.92, 1.1, 17.9], [5.93, 4.79, 17.98], [4.23, 7.67, 18.37], [4.22, 5.5, 19.74], [4.24, 3.09, 20.27], [5.92, 6.47, 21.24], [5.94, 4.07, 21.69], [1.58, 6.48, 34.5], [6.77, 5.22, 33.84], [6.76, 7.74, 33.84], [1.1, 3.33, 33.92], [1.1, 0.04, 33.91], [3.21, 6.48, 33.02], [6.62, 6.48, 32.05], [1.49, 0.4, 31.7], [1.49, 2.98, 31.71], [2.64, 8.07, 31.36], [2.64, 4.89, 31.36], [1.36, 6.48, 30.43], [4.83, 6.48, 29.7], [3.08, 5.23, 29.17], [3.08, 7.74, 29.18], [0.82, 8.09, 28.87], [0.81, 4.87, 28.86], [6.3, 6.48, 28.01], [3.0, 6.46, 27.14], [1.22, 5.22, 26.63], [1.23, 7.73, 26.68], [2.38, 3.27, 26.29], [2.42, 0.04, 26.37], [4.53, 6.58, 25.46], [1.19, 6.52, 24.68], [3.01, 0.3, 24.35], [3.39, 2.77, 24.44], [4.12, 8.09, 23.89], [4.18, 4.62, 23.62], [2.94, 6.37, 23.41], [4.97, 1.69, 34.5], [3.38, 0.43, 33.84], [3.38, 2.94, 33.84], [4.49, 8.13, 33.92], [4.49, 4.83, 33.91], [6.59, 1.69, 33.02], [3.23, 1.69, 32.05], [4.88, 5.19, 31.7], [4.88, 7.77, 31.71], [6.02, 3.28, 31.36], [6.02, 0.09, 31.36], [4.74, 1.69, 30.43], [1.45, 1.69, 29.7], [6.46, 0.43, 29.17], [6.47, 2.95, 29.18], [4.21, 3.3, 28.87], [4.2, 0.08, 28.86], [2.92, 1.69, 27.95], [6.34, 1.71, 26.99], [4.6, 0.37, 26.73], [4.61, 3.04, 26.73], [5.78, 8.1, 26.44], [5.7, 4.93, 26.41], [1.16, 1.59, 25.42], [4.08, 1.5, 22.87], [6.26, 5.22, 24.25], [6.3, 7.92, 24.33], [0.7, 3.54, 23.52], [0.62, 0.19, 23.76], [6.06, 1.88, 23.61]], "largest_force_eV_per_A": 0.013}, "notes_on_the_results": {"warnings": ["The joined cell has rearranged, moving an atom of S in NiS by 1.9 Å, and another search could end elsewhere.", "Alone, the slab of NiS has rearranged, moving an atom of Ni by 1.2 Å. Its bare levels are that slab's, and the work is measured against it."]}, "run_times": ["structure search with the learned potential PET-MAD and D3 (116 atoms): 233 s on 16 vCPUs (AMD EPYC).", "r²SCAN+rVV10 relaxation of a slab in our DFT code, 5 runs (56 to 116 atoms): 46 to 643 s each on 16 vCPUs (AMD EPYC).", "r²SCAN+rVV10 single point of a slab in our DFT code, 5 runs (56 to 116 atoms): 62 to 291 s each on 16 vCPUs (AMD EPYC, Intel Xeon)."]}